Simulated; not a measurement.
{"material": "Lu3Ge4", "space_group": "Cmcm (63)", "method": "Plane-wave PAW DFT in our DFT code, on a perfect, fully ordered crystal, which may really be disordered, or stable only at another pressure or temperature. The main method, r²SCAN, relaxed it at 0 K within its space group, and searched its primitive cell for a lower electronic or magnetic state. Its Fermi surface is in r²SCAN, PBEsol, LAK (the meta-GGA of Lebeda, Aschebrock and Kümmel), HSE06 and r²SCAN with spin–orbit coupling, all from that structure and any moments, with no further search. Spin–orbit coupling is left out unless it's named. The interpolated bands were cut into sheets at a row of energies, for a thermal mean at 295 K, and Chambers's formula was summed over the electrons' semiclassical orbits on them, without magnetic breakdown. Except in any section on phonons, the scattering isn't calculated. Every state is assumed to have either the same mean free path λ or the same relaxation time, whose size then cancels from the weak-field Hall coefficient. In r²SCAN with spin–orbit coupling the sheets are the program's coarser ones, since the run with the usual ones failed. The Hall tensors for assumed scattering in r²SCAN with spin–orbit coupling, at 295 K, and any bands' parts of them, come instead from further runs, in which our own code summed the weak-field limit of Chambers's formula over the sheets' triangles, with no orbits. Those sheets were cut at the usual accuracy, though in r²SCAN with spin–orbit coupling without the program's optional refinement.", "definitions": "The Hall tensor R is that of E = (R B) × J, and is negative for electrons. Its mean is a third of its trace. The Hall density is 1/|eR|, from that mean, and counts the carriers only for a single round pocket. ρλ is the resistivity times an equal path, and its mean is that of the mean conductivity. The Hall mobility is the size of the mean R over the mean resistivity, so in an anisotropic metal it mixes directions. It's left out where the anisotropy is extreme, or puts it above the mobility for every choice of axes. The ballistic conductance is per area of the named plane. x lies along a, y in the plane of a and b, and z at right angles to both.", "tests": "Our tests, as shares of a Hall tensor's largest component (or of 0.5e-10 m³/C, if that is more), for assumed scattering: in the main method, finer meshes and sheets moved about 4,000 metals' tensors at 0 K by a median 0.3%, about one in 100 by over 10%, and the worst by 56%. Our own sum over the triangles stands in for the orbits where the usual sheets failed, where ρλ differs over tenfold between directions, or where the tensors at 0 and 295 K lie very far apart. In PBEsol, VASP with BoltzTraP2 repeated 131 cells of up to 8 atoms within a median 2.5% for equal paths and 5% for equal times, though a tenth were over about 20% off, and the worst 73%. The finer settings moved the mean transverse magnetoresistance at 100 T nm by a median 0.3% of itself and up to 20%, where it's over 0.001%. HSE06's k-mesh is twice as coarse as the others', and neither it nor the phonons' meshes were tested.", "lab_check": "Our Hall coefficients missed their lab check, which was fixed beforehand for equal paths. In 15 nonmagnetic compounds at room temperature, two of them silicides and none an aluminide, the main method's differed from the measured ones by a median 59%, with one sign wrong, and 5 of 14 elements' signs were wrong too. For equal times the compounds' differed by 57%, with no sign wrong. With the phonons' own scattering they differed by 39%, with no sign wrong, in the 14 that gave a value. Most of the measurements are of films or were read off figures, and three doubtful ones were left out. Other studies of three of our worst misses, which we looked for only afterwards, differ from those used by up to tenfold and lie nearer to ours, so these figures may overstate our errors up to twofold.", "series": ["The Ge–Lu system: Hall coefficients"], "doubts": ["Some of these results are doubtful; see the notes after them."], "with_the_phonons'_scattering": "Its phonons weren't calculated, so its stability is unchecked too.", "Hall_coefficient_at_295_K_for_assumed_scattering_1e-10_m3_C": {"r²SCAN": {"equal_mean_free_paths": {"field along a": 1.66, "field along b": 10.3, "field along c": 5.95, "mean": 5.95}, "equal_relaxation_times": {"field along a": 5.59, "field along b": 10.2, "field along c": 8.46, "mean": 8.09}}, "PBEsol": {"equal_mean_free_paths": {"field along a": 0.943, "field along b": 9.41, "field along c": 5.57, "mean": 5.31}, "equal_relaxation_times": {"field along a": 5.18, "field along b": 9.43, "field along c": 8.49, "mean": 7.7}}, "LAK": {"equal_mean_free_paths": {"field along a": 1.88, "field along b": 10.1, "field along c": 5.87, "mean": 5.96}, "equal_relaxation_times": {"field along a": 5.27, "field along b": 10.3, "field along c": 8.52, "mean": 8.02}}, "HSE06": {"equal_mean_free_paths": {"field along a": 1.79, "field along b": 10.5, "field along c": 6.11, "mean": 6.13}, "equal_relaxation_times": {"field along a": 5.57, "field along b": 10.4, "field along c": 8.44, "mean": 8.13}}, "r²SCAN with spin–orbit coupling": {"equal_mean_free_paths": {"field along a": 1.41, "field along b": 10.5, "field along c": 6.1, "mean": 5.99}, "equal_relaxation_times": {"field along a": 5.45, "field along b": 10.4, "field along c": 8.47, "mean": 8.09}}}, "its_mean_for_equal_paths": {"sign": "All 5 methods with a value have it positive, though they share that assumption.", "range_across_methods_1e-10_m3_C": 0.82, "as_percent_of_their_mean_size": 14.0}, "from_that_mean": {"r²SCAN": {"sign": "as of holes", "Hall_density_1e22_per_cm3": 1.05, "Hall_density_per_atom": 0.216, "Hall_mobility_for_each_nm_of_path_cm2_V_s": 2.23}, "PBEsol": {"sign": "as of holes", "Hall_density_1e22_per_cm3": 1.18, "Hall_density_per_atom": 0.243, "Hall_mobility_for_each_nm_of_path_cm2_V_s": 2.04}, "LAK": {"sign": "as of holes", "Hall_density_1e22_per_cm3": 1.05, "Hall_density_per_atom": 0.216, "Hall_mobility_for_each_nm_of_path_cm2_V_s": 2.25}, "HSE06": {"sign": "as of holes", "Hall_density_1e22_per_cm3": 1.02, "Hall_density_per_atom": 0.21, "Hall_mobility_for_each_nm_of_path_cm2_V_s": 2.28}, "r²SCAN with spin–orbit coupling": {"sign": "as of holes", "Hall_density_1e22_per_cm3": 1.04, "Hall_density_per_atom": 0.215, "Hall_mobility_for_each_nm_of_path_cm2_V_s": 2.22}}, "by_band_in_r²SCAN_for_equal_paths": {"about": "The bands near the Fermi level, upwards in energy, but for those with next to no part. Two that a screw axis sticks together on a face of the zone count as one.", "bands": [{"percent_of_the_conductivity": 0.9, "part_of_the_mean_Hall_coefficient_1e-10_m3_C": 0.72}, {"percent_of_the_conductivity": 29.8, "part_of_the_mean_Hall_coefficient_1e-10_m3_C": 3.71}, {"percent_of_the_conductivity": 69.0, "part_of_the_mean_Hall_coefficient_1e-10_m3_C": 1.71}, {"percent_of_the_conductivity": 0.3, "part_of_the_mean_Hall_coefficient_1e-10_m3_C": -0.189}]}, "magnetoresistance": {"about": "The rise of the resistivity in a field, in % and to no finer than 0.001, for equal paths. It depends only on the field times the path. A mean is over fields and currents along x, y and z. These values have no lab check.", "transverse_mean": {"r²SCAN": {"100 T nm": 1.8, "1000 T nm": 41.0}, "PBEsol": {"100 T nm": 2.0, "1000 T nm": 44.0}, "LAK": {"100 T nm": 1.9, "1000 T nm": 42.0}, "HSE06": {"100 T nm": 1.8, "1000 T nm": 40.0}, "r²SCAN with spin–orbit coupling": {"100 T nm": 3.0, "1000 T nm": 61.0}}, "longitudinal_mean": {"r²SCAN": {"100 T nm": 0.74, "1000 T nm": 11.0}, "PBEsol": {"100 T nm": 0.84, "1000 T nm": 13.0}, "LAK": {"100 T nm": 0.79, "1000 T nm": 12.0}, "HSE06": {"100 T nm": 0.75, "1000 T nm": 11.0}, "r²SCAN with spin–orbit coupling": {"100 T nm": 0.71, "1000 T nm": 9.9}}, "in_r²SCAN_at_100_T_nm": {"field along x": {"current along x": 0.79, "current along y": 1.5, "current along z": 2.5}, "field along y": {"current along x": 1.5, "current along y": 0.43, "current along z": 2.3}, "field along z": {"current along x": 2.1, "current along y": 1.1, "current along z": 1.0}}}, "Fermi_surface": {"r²SCAN": {"rho_lambda_1e-16_ohm_m2": {"along a": 22.3, "along b": 35.3, "along c": 25.6, "mean": 26.7}, "mean_speed_1e5_m_s": 6.25, "ballistic_conductance_1e15_S_m2": {"(001)": 0.294, "(100)": 0.317, "(010)": 0.248, "(110)": 0.31, "(101)": 0.315, "(011)": 0.252, "(111)": 0.307}}, "PBEsol": {"rho_lambda_1e-16_ohm_m2": {"along a": 21.6, "along b": 33.9, "along c": 25.5, "mean": 26.1}, "mean_speed_1e5_m_s": 5.69, "ballistic_conductance_1e15_S_m2": {"(001)": 0.297, "(100)": 0.327, "(010)": 0.257, "(110)": 0.319, "(101)": 0.326, "(011)": 0.259, "(111)": 0.316}}, "LAK": {"rho_lambda_1e-16_ohm_m2": {"along a": 22.0, "along b": 35.2, "along c": 25.5, "mean": 26.5}, "mean_speed_1e5_m_s": 6.43, "ballistic_conductance_1e15_S_m2": {"(001)": 0.296, "(100)": 0.322, "(010)": 0.25, "(110)": 0.313, "(101)": 0.32, "(011)": 0.254, "(111)": 0.311}}, "HSE06": {"rho_lambda_1e-16_ohm_m2": {"along a": 22.2, "along b": 35.8, "along c": 26.0, "mean": 26.9}, "mean_speed_1e5_m_s": 7.04, "ballistic_conductance_1e15_S_m2": {"(001)": 0.291, "(100)": 0.317, "(010)": 0.246, "(110)": 0.31, "(101)": 0.315, "(011)": 0.249, "(111)": 0.307}}, "r²SCAN with spin–orbit coupling": {"rho_lambda_1e-16_ohm_m2": {"along a": 22.3, "along b": 35.1, "along c": 26.3, "mean": 27.0}, "mean_speed_1e5_m_s": 6.16, "ballistic_conductance_1e15_S_m2": {"(001)": 0.288, "(100)": 0.316, "(010)": 0.248, "(110)": 0.309, "(101)": 0.314, "(011)": 0.25, "(111)": 0.306}}}, "at_0_K": {"Hall_coefficient_1e-10_m3_C": {"r²SCAN": {"equal_mean_free_paths": {"field along a": 1.64, "field along b": 10.9, "field along c": 6.2, "mean": 6.23}, "equal_relaxation_times": {"field along a": 5.35, "field along b": 10.2, "field along c": 8.32, "mean": 7.96}}}, "largest_change_of_a_component_with_finer_meshes_and_sheets_in_r²SCAN": {"equal_mean_free_paths": {"1e-10_m3_C": 0.025, "percent_of_the_largest_component": 0.2}, "equal_relaxation_times": {"1e-10_m3_C": 0.025, "percent_of_the_largest_component": 0.2}}}, "copper_calculated_likewise": {"Hall_coefficient_at_295_K_1e-10_m3_C": {"with_the_phonons'_scattering": {"r²SCAN": -0.399, "PBEsol": -0.389, "RPBE": -0.477}, "equal_mean_free_paths": {"r²SCAN": -0.357, "PBEsol": -0.358, "LAK": -0.35, "HSE06": -0.375}, "equal_relaxation_times": {"r²SCAN": -0.452, "PBEsol": -0.453, "LAK": -0.444, "HSE06": -0.472}}, "transverse_magnetoresistance_at_100_T_nm_percent": {"r²SCAN": 0.027, "PBEsol": 0.027, "LAK": 0.027, "HSE06": 0.028}}, "structure_in_r²SCAN": {"conventional_cell": {"lengths_A": [3.9616, 10.4173, 14.0026], "angles_deg": [90.0, 90.0, 90.0]}, "primitive_vectors_A": [[1.9808, -5.2087, 0.0], [1.9808, 5.2087, 0.0], [0.0, 0.0, 14.0026]], "fractional_sites": [["Lu", 0.9481, 0.0519, 0.25], ["Lu", 0.0519, 0.9481, 0.75], ["Lu", 0.6666, 0.3334, 0.0968], ["Lu", 0.3334, 0.6666, 0.5968], ["Lu", 0.6666, 0.3334, 0.4032], ["Lu", 0.3334, 0.6666, 0.9032], ["Ge", 0.0, 0.0, 0.0], ["Ge", 0.0, 0.0, 0.5], ["Ge", 0.2179, 0.7821, 0.25], ["Ge", 0.7821, 0.2179, 0.75], ["Ge", 0.6233, 0.3767, 0.6087], ["Ge", 0.3767, 0.6233, 0.1087], ["Ge", 0.6233, 0.3767, 0.8913], ["Ge", 0.3767, 0.6233, 0.3913]]}, "notes_on_the_results": {"doubts": ["In HSE06 the program warned of a possible lower state, with a gap or unpaired spins, though true metals can get that warning too. None was searched for."]}, "run_times": ["r²SCAN relaxation of the crystal, with a search for lower electronic states, in our DFT code (14 atoms): 186 s on 32 vCPUs (AMD EPYC).", "r²SCAN Fermi sheets at 295 K, with their orbits in a magnetic field, in our DFT code (14 atoms): 478 s on 16 vCPUs (Intel Xeon).", "r²SCAN Fermi sheets at 0 K, with their orbits in a magnetic field, in our DFT code, 2 runs (14 atoms): 207 to 400 s each on 16 vCPUs (Intel Xeon).", "PBEsol Fermi sheets at 295 K, with their orbits in a magnetic field, in our DFT code (14 atoms): 1,009 s on 16 vCPUs (Intel Xeon).", "LAK Fermi sheets at 295 K, with their orbits in a magnetic field, in our DFT code (14 atoms): 401 s on 16 vCPUs (AMD EPYC).", "HSE06 Fermi sheets at 295 K, with their orbits in a magnetic field, in our DFT code (14 atoms): 1,058 s on 16 vCPUs (Intel Xeon).", "r²SCAN with spin–orbit coupling Fermi sheets at 295 K, with their orbits in a magnetic field, in our DFT code, in which at least one calculation stopped for want of memory: 2,835 s on 16 vCPUs (Intel Xeon).", "r²SCAN with spin–orbit coupling Fermi sheets at 295 K, with their orbits in a magnetic field, in our DFT code (14 atoms): 455 s on 16 vCPUs (Intel Xeon).", "r²SCAN with spin–orbit coupling Fermi sheets at 295 K, for the sum over their triangles, in our DFT code (14 atoms): 385 s on 16 vCPUs (AMD EPYC)."]}